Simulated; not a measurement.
{"formula": "C12H10CuN2O6", "space_group": "Cc", "property": "Bader charges", "method": {"name": "r²SCAN+rVV10, with Bader's analysis of the density", "program": "our DFT code", "known_error": "In our tests on over 100 crystals, our DFT code's and VASP's mean charges of an element differed by 0.01 e in the median, and by about 0.3 e at most, in perchlorates, where our DFT code's match a calculation with all the electrons."}, "notes": ["Sites are numbered by element in the order of the structure's list, and are given only where an element's atoms differ by 0.05 e or more.", "A Bader charge is not an oxidation state: in a salt it's usually smaller, and in an alloy it also counts how the atoms share the space.", "Our own script averages the atoms' charges, and gives any maximum of the density on a bond between two like atoms of a non-metal or metalloid to those atoms.", "The remaining notes are on the crystal's structure and ground state.", "r²SCAN binds monovalent Cu in oxides too weakly against divalent Cu and the metal, by about 0.1 eV for each Cu atom in our test against measurement. So it makes Cu₂O unstable against CuO and Cu, though the real one is stable.", "Without a U, the gap in r²SCAN+rVV10 of a compound with moments on an open d shell can be several times too narrow.", "r²SCAN+rVV10 can choose the wrong magnetic order, or give one to a crystal that really has none."], "structure": {"cell": {"a": 11.277, "b": 8.283, "c": 12.259, "beta": 94.66}, "sites": [["N", "4a", 0, 0.0162, 0], ["N", "4a", 0.0096, 0.0227, 0.3213], ["H", "4a", 0.0412, 0.318, 0.0558], ["H", "4a", 0.1274, 0.4147, 0.5437], ["H", "4a", 0.1358, 0.2092, 0.7311], ["H", "4a", 0.2088, 0.1743, 0.2424], ["H", "4a", 0.1924, 0.1522, 0.4954], ["H", "4a", 0.2198, 0.4844, 0.7182], ["H", "4a", 0.2397, 0.1197, 0.1237], ["H", "4a", 0.3372, 0.134, 0.4476], ["H", "4a", 0.3048, 0.2991, 0.5314], ["H", "4a", 0.3549, 0.1078, 0.9115], ["Cu", "4a", 0.0147, 0.0283, 0.1616], ["C", "4a", 0.0336, 0.0807, 0.9053], ["C", "4a", 0.0814, 0.3509, 0.9818], ["C", "4a", 0.0827, 0.2417, 0.895], ["C", "4a", 0.1304, 0.4964, 0.4752], ["C", "4a", 0.1309, 0.2927, 0.7988], ["C", "4a", 0.181, 0.4497, 0.3801], ["C", "4a", 0.1787, 0.4454, 0.7907], ["C", "4a", 0.2685, 0.2177, 0.4675], ["C", "4a", 0.3938, 0.2808, 0.0571], ["C", "4a", 0.4151, 0.2152, 0.789], ["C", "4a", 0.4507, 0.3698, 0.973], ["C", "4a", 0.4574, 0.3449, 0.8626], ["O", "4a", 0.1795, 0.1132, 0.178], ["O", "4a", 0.2359, 0.3053, 0.3689], ["O", "4a", 0.341, 0.1497, 0.0337], ["O", "4a", 0.3645, 0.0897, 0.8305], ["O", "4a", 0.3992, 0.3466, 0.151], ["O", "4a", 0.4266, 0.227, 0.6902]], "relaxed_in": "r²SCAN+rVV10", "starting_structure": "a measured one from the Crystallography Open Database"}, "values": {"mean_charges_e": {"N": -1.27, "H": 0.24, "Cu": 1.2, "C": 0.52, "O": -1.22}, "charges_of_unlike_sites_e": {"H1": 0.11, "H2": 0.05, "H3": 0.05, "H4": 0.64, "H5": 0.03, "H6": 0.08, "H7": 0.66, "H8": 0.08, "H9": 0.07, "H10": 0.65, "C1": 1.03, "C2": -0.02, "C3": 0.03, "C4": -0.02, "C5": -0.01, "C6": 0.5, "C7": -0.01, "C8": 0.43, "C9": 1.72, "C10": 1.7, "C11": 0.44, "C12": 0.46, "O1": -1.25, "O2": -1.17, "O3": -1.25, "O4": -1.22, "O5": -1.19, "O6": -1.24}, "mean_basin_volumes_Å3": {"N": 12.2, "H": 4.6, "Cu": 10.5, "C": 8.7, "O": 16.2}}, "ground_state": {"method": "r²SCAN+rVV10", "program": "our DFT code", "energy_above_hull_meV_per_atom": 211, "magnetic_order": "antiferromagnetic"}, "notes_on_the_results": {"notes": ["The remaining notes are on the crystal's structure and ground state.", "Its volume ends 5% smaller than in the measured structure from which it began. The calculation leaves out thermal and zero-point expansion."]}, "run_times": {"this_property": ["Our DFT code, r²SCAN+rVV10 single point with Bader charges (62 atoms, 72 k-points, spin-polarised): 3.1 min on 16 vCPUs (AMD EPYC)."]}}